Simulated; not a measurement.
{"formula": "HgZnNi2F8", "space_group": "Cmmm", "property": "Bader charges", "method": {"name": "r²SCAN+U (U = 2.4 eV on Ni), with Bader's analysis of the density", "program": "our DFT code", "known_error": "In our tests on over 100 crystals, our DFT code's and VASP's mean charges of an element differed by 0.01 e in the median, and by about 0.3 e at most, in perchlorates, where our DFT code's match a calculation with all the electrons."}, "notes": ["A Bader charge is not an oxidation state: in a salt it's usually smaller, and in an alloy it also counts how the atoms share the space.", "Our own script averages the atoms' charges, and gives any maximum of the density on a bond between two like atoms of a non-metal or metalloid to those atoms.", "The values leave out spin–orbit coupling.", "The remaining notes are on the crystal's structure and ground state.", "In our tests on five chlorides and bromides, the gap in r²SCAN with a U was up to 1.5 eV too narrow. We have tested no fluoride, whose gap may be several eV too narrow.", "r²SCAN+U can choose the wrong magnetic order, or give one to a crystal that really has none."], "values": {"mean_charges_e": {"Hg": 1.36, "Zn": 1.54, "Ni": 1.51, "F": -0.74}, "mean_basin_volumes_Å3": {"Hg": 17.5, "Zn": 8.5, "Ni": 9.2, "F": 13.2}}, "structure": {"cell": {"a": 6.785, "b": 6.874, "c": 6.454}, "sites": [["Hg", "2a", 0, 0, 0], ["Zn", "2d", 0, 0, 0.5], ["Ni", "4l", 0, 0.5, 0.261], ["F", "4i", 0, 0.3261, 0], ["F", "4j", 0, 0.3052, 0.5], ["F", "8o", 0.208, 0, 0.2783]], "relaxed_in": "r²SCAN+U (U = 2.4 eV on Ni)", "starting_structure": "a calculated one from the Alexandria database"}, "ground_state": {"method": "r²SCAN+U", "program": "our DFT code", "energy_above_hull_meV_per_atom": 44, "magnetic_order": "antiferromagnetic"}, "run_times": {"this_property": ["Our DFT code, r²SCAN+U single point with Bader charges (24 atoms, 128 k-points, spin-polarised): 34 s on 16 vCPUs (Intel Xeon)."]}}